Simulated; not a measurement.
{"step": "Al(CH3CH(CH2)CH3)2F* → Al(CH3CH(CH2)CH3)2* + F*", "abbreviations": {"CH3CH(CH2)CH3": "isobutyl, C4H9"}, "face": "RhAl(110)", "about": "Part of a network of reactions for the thermal atomic layer deposition of RhAl on itself. The slab was cut from the crystal at rev-vdW-DF2's lattice (a = 2.990 Å), and is 6.4 Å thick, with its lowest 50% of atoms held and Al and Rh outermost. In rev-vdW-DF2 it had the lowest surface energy of 8 endings of 5 low-index faces that aren't polar, each in its smallest cell, at chemical potentials midway between those of the film's equilibria with its two neighbouring solids. In rev-vdW-DF2's tests of this slab with Cl, CO and an adatom, a finer k-mesh than the energies' moved an energy of adsorption by up to 0.04 eV (2.3%), a wider cell (where the site was the same) by 0.009 eV (0.5%), and more held layers by 0.06 eV (3.7%), where the percentages are of those energies' mean size.", "method": "Plane-wave PAW DFT in our DFT code. rev-vdW-DF2 made the structures and vibrations, from starts that learned potentials proposed, and r²SCAN+rVV10, optB88-vdW and RPBE are single points on those structures. optB88-vdW is close kin to rev-vdW-DF2, so their agreement shows little, and RPBE has no dispersion, so it binds large fragments too weakly. A star marks what is adsorbed. Each fragment is alone in its cell on a clean face, where a film that grows is crowded and rough. Energies are electronic, with no zero-point energy unless they say so. The slab is Al56Rh56, with its lowest 56 atoms held, in a cell of 1.77 nm² by 25 Å, with a dipole correction. Its k-mesh is 2×2 shifted for structures and 2×2 shifted for energies, which are extrapolated from a Gaussian smearing of 0.2 eV. Each energy had a search for lower electronic states. rev-vdW-DF2's also tested for a magnet, and the other methods have spin only where it found one. Wavenumbers are with the slab held still, so by the reduced mass the stretch of a bond to one of its atoms is too low, by up to about half where that atom is much the lighter. Reactants and products are each at their lowest found, and apart, from runs that aren't among those timed here. Free molecules and solids were relaxed in rev-vdW-DF2 too, in cells and meshes of their own, and each method has one cutoff for them and the slab. Atoms count as bonded within 1.22 times the sum of their covalent radii plus 0.1 Å, and hollows of different stacking aren't told apart.", "search": "The learned potential PET-MAD began 18 scans and 40 guesses with the bonds half made, and refined the lowest, which it also tried at 24 other places. Another learned potential climbed from 32 copies of the lowest tops. DFT tried 5 of the lowest paths, and a lower one may exist. Moves between sites and conformers are taken to be faster than the step. One calculator jumped between all these structures, which is the likely cause of any warning on its trajectory's energy.", "known_errors": ["Against 15 barriers of small molecules on Ru, Rh, Ir and NiAl, derived from measurements (three are those of functionals that match molecular beams, one of them RPBE), the mean absolute error was 0.41 eV (46% of the mean size) in rev-vdW-DF2, 0.50 (55%) in r²SCAN+rVV10, 0.35 (39%) in optB88-vdW and 0.16 (18%) in RPBE. On average rev-vdW-DF2 put the 7 from the gas 0.56 eV (77%) too low, the 5 splittings on the surface 0.29 eV (31%) too low and the 3 recombinations 0.28 eV (22%) too high. In rev-vdW-DF2, 29 differences between them of over 0.2 eV (0.87 on average) were 58% off, and 86% had the right sign. So rev-vdW-DF2 missed our pass mark (0.2 eV and 25%, with differences under 50% off and 85% right in sign). RPBE met it. Trends between faces are barely tested. No measured case had a halogen, a precursor or a large ligand, or was on Mo or a silicide.", "In all 26 whole reactions that were checked against tabulated enthalpies (of metal halides, carbonyls and RuO₄), all four methods put the way from the gaseous precursor to the film too far uphill, by a mean 1.6 to 1.9 eV a molecule (47% to 57% of the mean size). Their spread doesn't show this error, and how it's shared among the steps is unknown.", "A random 162 steps were searched again on PET-MAD alone, about three times as hard and from another seed. In rev-vdW-DF2 its top was over 0.1 eV lower (about 14% of a typical barrier) in 24, and that much higher in 11. Only 10 of the lower ones were converged saddles that lead to the products, and those were at most 0.5 eV lower.", "As a test of the program alone, VASP made r²SCAN+rVV10 single points on the same structures for 1099 steps of smaller fragments without spin. Its barriers differed from our DFT code's by a mean 0.004 eV (0.6% of their mean size), and by at most 0.03."], "outcome": "The top is a saddle that was converged on DFT's forces, with a negative curvature along its mode. DFT relaxations from its two sides gave the structures before and after it. Those could stop at 0.05 eV/Å, so either may be a shelf and no true minimum.", "top_above_the_reactants_eV": {"rev-vdW-DF2": 0.85, "r²SCAN+rVV10": 0.87, "optB88-vdW": 0.87, "RPBE": 0.8, "range": "0.07 eV, 8% of their mean size (0.02 eV without RPBE)"}, "top_above_the_free_molecule_eV": {"rev-vdW-DF2": -1.26, "r²SCAN+rVV10": -1.53, "optB88-vdW": -1.36, "RPBE": 0.47, "range": "2.00 eV, 173% of their mean size (0.27 eV without RPBE)", "signs": "differ, but only by RPBE's"}, "reaction_energy_eV": {"rev-vdW-DF2": 0.61, "r²SCAN+rVV10": 0.65, "optB88-vdW": 0.61, "RPBE": 0.5, "range": "0.15 eV, 25% of their mean size (0.04 eV without RPBE)", "signs": "agree"}, "rates": {"about": "By transition-state theory, at kT/h over the highest in free energy of the top and the two sides, with no tunnelling, diffusion or count of equivalent paths. Where two fragments meet, a constant is per site, and is to be multiplied by both coverages. The adsorbate's atoms vibrate harmonically on a rigid slab, with imaginary modes and those under 50 cm⁻¹ raised to that, which understates the entropy of what is loosely bound.", "°C": [200, 300, 400], "forward": {"rev-vdW-DF2_zero_point_change_to_the_top_eV": -0.01, "rev-vdW-DF2_prefactor_over_the_top_at_300_°C_per_s": "2.0e+13", "log10_rate_constant_per_s": {"rev-vdW-DF2": [4.3, 5.9, 7.1], "r²SCAN+rVV10": [4.1, 5.8, 6.9], "optB88-vdW": [4.1, 5.7, 6.9], "RPBE": [4.9, 6.4, 7.4], "range": [0.8, 0.7, 0.5], "range_without_RPBE": [0.2, 0.2, 0.2]}}, "backward": {"rev-vdW-DF2_zero_point_change_to_the_top_eV": 0.01, "rev-vdW-DF2_prefactor_over_the_top_at_300_°C_per_s": "9.1e+11", "log10_rate_constant_per_s": {"rev-vdW-DF2": [9.4, 9.8, 10.2], "r²SCAN+rVV10": [9.6, 10.0, 10.3], "optB88-vdW": [9.1, 9.6, 9.9], "RPBE": [8.7, 9.3, 9.7], "range": [0.9, 0.7, 0.6], "range_without_RPBE": [0.5, 0.4, 0.4]}}, "from_the_gas": {"about": "Of an ideal gas that is trapped at every collision, and then either leaves or takes this step, on 15 sites a nm².", "collisions_per_site_and_s_at_10_Pa": [6400.0, 5800.0, 5300.0], "log10_chance_per_collision": {"rev-vdW-DF2": [0.0, 0.0, 0.0], "r²SCAN+rVV10": [0.0, 0.0, 0.0], "optB88-vdW": [0.0, 0.0, 0.0], "RPBE": [-10.9, -10.0, -9.4], "range": [10.9, 10.0, 9.4], "range_without_RPBE": [0.0, 0.0, 0.0]}}}, "in_rev-vdW-DF2": {"apart": {"Al(CH3CH(CH2)CH3)2F*": "Al to 1 Al and 1 Rh; F to 1 Al", "Al(CH3CH(CH2)CH3)2*": "Al to 1 Rh", "F*": "F to 1 Al"}, "along_the_path": {"before": {"eV_against_the_top_on_the_structures_mesh": -0.85, "parting_Al1–F28_Å": 1.88, "bonded": "Al to 1 Al and 1 Rh; F to 1 Al"}, "top": {"eV_against_the_top_on_the_structures_mesh": 0.0, "parting_Al1–F28_Å": 4.27, "bonded": "Al to 1 Rh; F to 2 Al"}, "after": {"eV_against_the_top_on_the_structures_mesh": -0.23, "parting_Al1–F28_Å": 5.48, "bonded": "Al to 1 Rh; F to 1 Al"}}, "at_the_top": {"bonds_to_the_slab_Å": {"Al1–Rh(s)": [2.45], "F28–Al(s)": [1.87, 2.17]}, "own_bonds_Å": {"Al1–C2": 2.0, "C2–C5": 1.53, "C5–H6": 1.15, "C5–C7": 1.53, "C5–C11": 1.53, "Al1–C15": 2.0, "C15–C18": 1.53, "C18–C20": 1.53, "C18–C24": 1.53}, "bader_charge_e": -0.33, "bader_charges_e": {"Al1": 2.03, "C2": -0.65, "C5": 0.06, "C7": 0.02, "C11": 0.02, "C15": -0.67, "C18": 0.07, "C20": 0.01, "C24": 0.03, "F28": -0.91}, "work_function_eV": {"clean": 5.02, "with_it": 4.68}, "d_band_centre_of_the_bonded_atoms_when_clean_eV": -1.62, "largest_move_of_a_slab_atom_Å": 0.17, "wavenumbers_cm-1": "44i 31 40 47 48 58 86 101 118 123 153 156 179 203 233 247 257 272 284 326 342 354 373 385 427 434 564 609 637 664 800 802 880 890 931 933 937 938 973 987 1023 1035 1113 1125 1146 1150 1158 1168 1226 1246 1254 1258 1343 1343 1361 1363 1383 1384 1418 1421 1428 1429 1441 1443 1443 1444 2375 2462 2863 2884 2902 2909 2911 2921 2923 2929 2963 2972 2979 2980 2982 2985 2988 3005", "structure_Å": "Al1 0.00 0.00 2.33; C2 -0.79 -1.49 3.40; H3 -0.15 -2.39 3.25; H4 -0.72 -1.24 4.47; C5 -2.24 -1.84 3.07; H6 -2.33 -1.91 1.93; C7 -2.69 -3.20 3.60; H8 -3.72 -3.44 3.27; H9 -2.02 -4.00 3.23; H10 -2.66 -3.21 4.70; C11 -3.20 -0.73 3.50; H12 -3.17 -0.61 4.60; H13 -4.24 -0.95 3.21; H14 -2.93 0.25 3.06; C15 0.66 1.62 3.30; H16 0.42 1.52 4.37; H17 0.06 2.48 2.94; C18 2.15 1.92 3.14; H19 2.42 1.82 2.04; C20 2.51 3.35 3.54; H21 1.92 4.09 2.96; H22 3.58 3.56 3.36; H23 2.30 3.52 4.60; C24 3.00 0.91 3.90; H25 2.78 -0.13 3.59; H26 2.79 0.99 4.98; H27 4.08 1.08 3.75; F28 4.14 -0.37 1.36; Rh(s) 0.11 -0.16 -0.11; Al(s) 2.54 -1.00 0.03; Al(s) 4.95 0.71 0.05"}}, "notes": ["Whatever has over nine atoms other than H is in a wider cell than the rest. Each energy is taken against its own cell's clean slab.", "No barrier was sought between the gas and its adsorbed state."], "run_times": ["a search for a fragment's poses with the learned potential PET-MAD (140 atoms): 1,800 s on 16 vCPUs (Intel Xeon).", "a search for a step's saddles with the learned potential PET-MAD (140 atoms): 1,640 s on 16 vCPUs (AMD EPYC).", "rev-vdW-DF2 search for a saddle and its ends in our DFT code, with the learned potential PET-MAD choosing the steps, 2 runs (140 atoms): 1,662 to 9,366 s each on 16 vCPUs (Intel Xeon).", "rev-vdW-DF2 relaxation of a slab in our DFT code (112 atoms): 67 s on 16 vCPUs (AMD EPYC).", "rev-vdW-DF2 single point on a slab in our DFT code, with a search for lower electronic states, 3 runs (112 to 140 atoms): 44 to 496 s each on 16 vCPUs (AMD EPYC).", "r²SCAN+rVV10 single point on a slab in our DFT code, with a search for lower electronic states, 2 runs (112 to 140 atoms): 207 to 401 s each on 16 vCPUs (AMD EPYC, Intel Xeon).", "optB88-vdW single point on a slab in our DFT code, with a search for lower electronic states, 2 runs (112 to 140 atoms): 58 to 75 s each on 16 vCPUs (AMD EPYC).", "RPBE single point on a slab in our DFT code, with a search for lower electronic states, 2 runs (112 to 140 atoms): 45 to 53 s each on 16 vCPUs (AMD EPYC, Intel Xeon).", "searches for saddles and their ends with a learned potential, and not DFT (140 atoms): 23 s on one shared H100.", "rev-vdW-DF2 force constants of an adsorbate by finite differences in our DFT code, 5 runs (140 atoms): 955 to 2,759 s each on 16 vCPUs (AMD EPYC, Intel Xeon)."]}